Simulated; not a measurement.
{"formula": "V3Rh2Ir", "space_group": "Cmmm", "property": "magnetic moments under pressure", "method": {"name": "r²SCAN, from cells of slightly less and more volume with the shape and atoms relaxed, at 0 K", "program": "dft", "known_error": "In our tests of r²SCAN on three strongly magnetic metals, the net moment's fall with pressure was within 12% of the measured one in two of them, but three times too small in YFe₂, and in 29 crystals whose d ln m/d ln V was 1 or more, another meta-GGA found no magnetic order in half, and typically differed by a factor of two in the rest."}, "notes": ["The values leave out spin–orbit coupling.", "The remaining notes are on the crystal's structure and ground state.", "r²SCAN can give a metal moments that are too large, or that the real one lacks, and can choose the wrong order."], "caution": "The crystal's structure or ground state is in some doubt; see the notes after the results.", "structure": {"cell": {"a": 3.87, "b": 11.682, "c": 7.229}, "sites": [["V", "4k", 0, 0, 0.2505], ["V", "8n", 0, 0.332, 0.2503], ["Rh", "2b", 0.5, 0, 0], ["Rh", "2c", 0.5, 0, 0.5], ["Rh", "4i", 0, 0.1668, 0], ["Ir", "4j", 0, 0.166, 0.5]], "relaxed_in": "r²SCAN", "starting_structure": "a calculated one from the Alexandria database"}, "values": {"log_moment_slope_with_log_volume": 6.02, "hydrostatic_bulk_modulus_GPa": 233}, "ground_state": {"method": "r²SCAN", "program": "dft", "energy_above_hull_meV_per_atom": 40, "magnetic_order": "antiferromagnetic"}, "notes_on_the_results": {"notes": ["With 2% less and more volume (steps of 0.02 in ln V), and the shape and atoms relaxed, in the same magnetic order, the pressure changes by +4.88 and −4.42 GPa, which is a bulk modulus of 233 GPa. Each 1% of volume changes a by 0.32%, b by 0.42% and c by 0.26%.", "The integral of the spin density's size, which is 0.54 μB per atom, changes by −12.32% when squeezed and by +11.77% when stretched, so d ln m/d ln V is 6.02.", "The remaining notes are on the crystal's structure and ground state.", "In its magnetic order, a distortion strains the crystal by up to 0.3%, which is averaged out in the structure that is given."]}, "run_times": {"this_property": ["r²SCAN relaxation in a fixed cell, 7 runs (24 atoms, 280 k-points, spin-polarised): from 1.8 min (1 step) to 7.6 min (3 steps) on 16 vCPUs, summing to 35 min."]}}